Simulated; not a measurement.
{"formula": "Sr2CeTi2O7", "space_group": "I4/mmm", "property": "altermagnetism and spin splitting", "method": {"name": "r²SCAN+U (U = 1 eV on Ce and 1.4 eV on Ti)", "program": "dft", "known_error": "Its classing of a given order agreed with a second analysis for all 137 antiferromagnets in our tests, so it is as sure as the calculated order and structure."}, "notes": ["These values belong to the calculated collinear order, which may well not be the real one, and another order would have others.", "In the calculated order, spins are opposed in half of the Ce–Ce pairs at 3.94 Å and in all at 5.57 Å. The real crystal's pattern can be another.", "The remaining notes are on the crystal's structure and ground state.", "r²SCAN+U can choose the wrong magnetic order, or give one to a crystal that really has none."], "caution": "The crystal's structure or ground state is in some doubt; see the notes after the results.", "structure": {"cell": {"a": 3.937, "c": 20.211}, "sites": [["Sr", "4e", 0, 0, 0.1835], ["Ce", "2a", 0, 0, 0], ["Ti", "4e", 0, 0, 0.4016], ["O", "2b", 0, 0, 0.5], ["O", "4e", 0, 0, 0.3053], ["O", "8g", 0, 0.5, 0.0916]], "relaxed_in": "r²SCAN+U (U = 1 eV on Ce and 1.4 eV on Ti)", "starting_structure": "a calculated one, made by putting other elements into a structure from the Materials Project or the Crystallography Open Database and relaxing it with the learned potential PET-OMat"}, "values": {"is_altermagnet": false, "largest_spin_moment_within_a_sphere_μB": 1.0}, "ground_state": {"method": "r²SCAN+U", "program": "dft", "energy_above_hull_meV_per_atom": 27, "magnetic_order": "antiferromagnetic"}, "notes_on_the_results": {"notes": ["It isn't an altermagnet, since a translation takes one spin's atoms to the other's, which makes the two spins' bands the same at every k-point. None of the orders that were searched is one.", "The remaining notes are on the crystal's structure and ground state.", "In its magnetic order, a distortion strains the crystal by up to 0.4%, which is averaged out in the structure that is given.", "The ground state's Fermi level lies about 0.9 eV above a gap of about 0.8 eV, with 2 electrons between them for every 24 atoms.", "The crystal comes out as a metal with its U, which suits insulators: a U favours moments, and an order of charges or orbitals that would open a gap can be missed."]}}